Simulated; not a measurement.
{"formula": "Ti2Ni9In", "space_group": "P4/mmm", "property": "plasma frequency and Fermi velocity", "method": {"name": "r²SCAN", "program": "The DFT code and BoltzTraP2 26.3.1", "known_error": "In our tests on 28 metals, its plasma frequencies missed the measured ones by 13% in the median and were mostly too high, most of all in the magnets Fe and FeSn, at 1.7 and 2.6 times the measured."}, "notes": ["BoltzTraP2 interpolated the bands from 6308 irreducible k-points. The sums over the Fermi surface are at 300 K, without spin–orbit coupling. The plasma frequency is Drude's, unscreened. All electrons are taken to have one mean free path λ, which isn't calculated. Correlations that make electrons heavier are left out.", "These are the figures of the magnetic order that is given, and can change much with that order."], "caution": "The crystal's structure or ground state is in some doubt; see the notes after the results.", "structure": {"cell": {"a": 3.614, "c": 10.822}, "sites": [["Ti", "2g", 0, 0, 0.3351], ["Ni", "1c", 0.5, 0.5, 0], ["Ni", "2e", 0, 0.5, 0.5], ["Ni", "2h", 0.5, 0.5, 0.3375], ["Ni", "4i", 0, 0.5, 0.1772], ["In", "1a", 0, 0, 0]], "relaxed_in": "r²SCAN", "starting_structure": "a calculated one from the Alexandria database"}, "values": {"plasma_frequency_eV": 2.41, "rms_fermi_velocity_1e5_m_per_s": 2.43, "resistivity_times_mean_free_path_1e-16_ohm_m2": 25.8, "lowest_plasma_frequency_eV": 2.24, "highest_plasma_frequency_eV": 2.49, "resistivity_times_mean_free_path_along_best_axis_1e-16_ohm_m2": 24.1, "resistivity_times_mean_free_path_along_worst_axis_1e-16_ohm_m2": 30.3, "spin_polarisation_of_current_percent": -7}, "ground_state": {"method": "r²SCAN", "program": "dft", "energy_above_hull_meV_per_atom": 18, "magnetic_order": "ferromagnetic", "kind_of_order_is_decided_in_this_method": false}, "notes_on_the_results": {"notes": ["The plasma frequency is 2.49 eV in the ab plane and 2.24 along c, with a root mean square of 2.41.", "The resistivity times λ is 24.1 × 10⁻¹⁶ Ω m² in the ab plane and 30.3 along c, with a harmonic mean of 25.8.", "The mean plasma frequency is 1.65 eV for the majority spin and 1.76 eV for the minority spin, which add in squares. In these sums the two spins have 0.07 and 0.38 states per eV and atom, with root-mean-square velocities of 4.19 and 1.93 × 10⁵ m/s. With one relaxation time, the current's spin polarisation is 7%, in favour of the minority spin.", "The remaining notes are on the crystal's structure and ground state.", "The magnetic order is undecided, since no order with opposed spins was tried. DFT often gives a metal weak moments that the real one lacks, so this one's may not be real."]}, "run_times": {"this_property": ["r²SCAN single point with band energies, 33 runs (12 atoms, 588 k-points, spin-polarised): from 21 s (bands at 381 k-points) to 67 s (bands at 320 k-points) on 16 vCPUs, summing to 25 min.", "BoltzTraP2, band interpolation and Boltzmann transport, 5 runs (12 atoms): from 5 s (21 bands, 60 irreducible k-points) to 41 s (23 bands, 2,288 irreducible k-points) on 4 vCPUs (AMD EPYC), summing to 69 s.", "BoltzTraP2, band interpolation and Boltzmann transport (12 atoms, 23 bands, 6,308 irreducible k-points): 3.6 min on 32 vCPUs (AMD EPYC).", "Together these used 8.7 vCPU-hours."]}}